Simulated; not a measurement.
{"material": "amorphous Si₂₇Se₇₃", "nominal_atomic_percent": {"Se": 73.0, "Si": 27.0}, "how_its_cells_were_made": "A learned potential (a NEP) cooled 6 melts of about 100 atoms (starting temperature 1200 K) at 0.7 K/ps, under 0.3 GPa, and another, PET-MAD, annealed them. VASP, in r²SCAN+rVV10 without spin, then relaxed each glass's atoms and volume at 0 K. The melts were cooled under a load, which was chosen to bring six trial glasses near their measured densities. So fast a quench leaves more disorder than a real glass has, and the composition may really crystallise or unmix.", "cell": "Number 6 of 6. One cell's values scatter about the glass's.", "atoms_in_the_cell": {"Se": 73, "Si": 27}, "structure": {"method": "A learned potential's quench, last relaxed in r²SCAN+rVV10 by our DFT code.", "cubic_cell_side_angstrom": 14.807, "positions_angstrom": {"Se": [[7.53, 12.09, 6.49], [2.63, 5.05, 6.29], [1.24, 7.39, 12.09], [13.2, 9.3, 8.22], [6.05, 3.61, 5.68], [10.17, 3.21, 0.58], [10.86, 12.03, 7.93], [9.85, 10.38, 4.51], [6.44, 8.94, 5.26], [1.6, 4.34, 9.99], [1.33, 14.44, 5.71], [13.17, 14.36, 13.54], [11.17, 5.68, 12.59], [12.33, 14.64, 5.85], [5.25, 14.09, 10.55], [8.8, 4.69, 9.82], [1.46, 1.04, 0.31], [13.62, 3.63, 14.2], [3.81, 1.77, 7.81], [1.45, 10.8, 6.52], [10.38, 7.1, 0.94], [10.14, 1.94, 11.94], [6.02, 11.71, 13.4], [3.05, 11.37, 10.8], [4.35, 12.82, 7.47], [12.54, 11.04, 11.87], [1.47, 14.43, 9.53], [4.02, 7.45, 3.47], [6.7, 2.71, 2.14], [3.39, 2.05, 4.01], [11.34, 8.65, 9.58], [4.7, 14.37, 1.55], [12.86, 1.28, 2.23], [1.17, 3.96, 2.42], [1.92, 7.93, 8.59], [12.34, 3.5, 9.74], [14.18, 11.69, 5.7], [7.61, 5.95, 3.26], [13.03, 9.86, 2.57], [6.74, 10.6, 10.16], [7.02, 0.83, 13.65], [5.18, 4.63, 9.54], [4.23, 3.38, 14.26], [2.22, 4.47, 13.69], [1.57, 9.97, 1.32], [13.95, 7.09, 11.01], [13.12, 9.79, 4.95], [0.4, 7.2, 3.88], [9.66, 7.92, 8.13], [14.14, 10.63, 13.6], [6.44, 0.05, 4.9], [3.22, 8.68, 0.15], [9.72, 0.95, 8.3], [0.04, 2.36, 7.35], [9.1, 9.45, 13.01], [6.94, 8.78, 1.33], [7.64, 5.49, 14.24], [11.04, 11.73, 0.42], [14.38, 12.99, 1.76], [8.49, 14.47, 0.5], [4.61, 6.6, 10.72], [9.87, 5.61, 7.95], [12.67, 14.59, 9.78], [6.18, 3.25, 11.12], [3.4, 6.7, 1.33], [3.72, 11.99, 4.03], [14.29, 6.92, 0.47], [12.44, 4.82, 2.97], [14.0, 5.78, 7.37], [9.4, 12.74, 11.85], [10.18, 14.21, 4.97], [4.54, 2.07, 12.35], [7.05, 11.89, 2.7]], "Si": [[10.61, 4.03, 11.11], [9.75, 12.16, 5.95], [5.67, 2.03, 4.05], [2.35, 6.48, 10.32], [6.6, 0.71, 1.04], [3.83, 3.14, 5.97], [10.59, 11.22, 13.06], [12.35, 3.28, 1.27], [0.99, 4.41, 7.79], [14.16, 0.2, 0.69], [6.26, 7.79, 3.28], [13.19, 12.39, 14.72], [11.39, 14.25, 7.92], [3.4, 13.23, 9.51], [9.91, 5.29, 14.44], [5.22, 11.91, 11.28], [8.13, 6.84, 1.22], [14.47, 5.66, 2.38], [7.82, 11.09, 12.11], [7.6, 10.78, 4.63], [2.7, 12.61, 5.97], [1.75, 0.85, 7.61], [11.21, 1.52, 9.95], [14.79, 8.49, 2.04], [5.47, 13.37, 3.45], [0.88, 3.24, 0.29], [14.5, 7.5, 8.8]]}}, "density": {"method": "The volume that VASP's r²SCAN+rVV10 gave after the learned potential's quench.", "known_error": "It was about 4% under the measured density in 32 chalcogenide glasses and films.", "g_per_cm3": 3.34}, "thermal_conductivity": {"method": "Calculated by the harmonic theory of Allen and Feldman, in r²SCAN+rVV10 without spin, by our plane-wave PAW DFT code. That relaxed the cell's atoms again at its volume, to 0.003 eV/Å, and found its force constants by perturbation theory, at 300 eV and Γ. They were interpolated to 4×4×4 wavevectors, with the long-ranged forces of the Born charges. A mode's diffusivity sums its couplings to the others by the heat flux, and we gave that sum's delta function a Gaussian's standard deviation of 0.45 meV, which is four spacings of the lower half of the modes. The modes have Bose–Einstein statistics, and the structure is frozen at every temperature. Anharmonicity, the long free paths of sound waves, any electrons' heat and a film's interfaces are left out.", "known_error": "It usually reads low, and it failed its check on changes. For about 35 chalcogenide glasses and films at room temperature, it gave a median of about 0.75 of the measured value, and 0.6 to 1.15 for eight in ten. Most bulk selenides read about 0.7, as did Ge₂Sb₂Te₅, the best-measured film, while one laboratory's films and two Te-rich glasses mostly read high. It followed the changes among bulk Ge–Ga–Se glasses, but among like tellurides it did worse than assuming none. Other temperatures are unchecked, and many such glasses soften or crystallise below 600 K.", "cautions": ["Some of these results are doubtful; see the notes after them."], "at_300_k_w_per_m_k": 0.128, "along_x_y_and_z_at_300_k_w_per_m_k": [0.131, 0.139, 0.114], "by_temperature_w_per_m_k": {"100 K": 0.104, "150 K": 0.114, "200 K": 0.121, "250 K": 0.125, "300 K": 0.128, "400 K": 0.131, "500 K": 0.133, "600 K": 0.134}, "notes_on_the_results": {"cautions": ["In this cell, some interpolated modes away from Γ are imaginary, and are left out."]}}, "dielectric_response": {"method": "Perturbation theory in r²SCAN+rVV10 by our DFT code, on one shifted k-point, with the ions' part from the harmonic modes at Γ. One soft mode can dominate that part in a cell.", "known_error": "These weren't checked against measurements, and defect levels in a quenched cell's gap can inflate them. In 99 chalcogenide cells the electronic constant was a median 6% above that of a method in VASP, and the static one 9%.", "electronic_dielectric_constant": 4.57, "static_dielectric_constant": 5.73, "mean_born_charges_e": {"Se": -0.8, "Si": 2.16}}, "run_times": ["r²SCAN+rVV10 relaxation, perturbation theory with a field and Allen–Feldman sums in our DFT code (100 atoms): 913 s on 16 vCPUs (AMD EPYC)."]}